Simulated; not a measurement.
{"formula": "Ag2MgCoF6", "space_group": "P2_1/c", "property": "magnetic ground state among collinear orders", "method": {"name": "r²SCAN+U (U = 2.3 eV on Co)", "program": "dft", "known_error": "On oxides and halides with a U in our tests, it told rightly whether a magnet has a net moment or is an antiferromagnet in 158 of 184, missed measured ordered moments by 0.3 μB on average, and gave an order to 10 of 11 that really have none. Its competing phases and elements may have used any of our builds. Put on one zero, their energies agreed within 0.13 meV per atom in nine of ten, but about one magnetic run in fifty ended in another state."}, "notes": ["The moments are spins alone, and a site's is that within a sphere whose radius is about 0.4 of its atom's shortest bond.", "In our tests on five chlorides and bromides, the gap in r²SCAN with a U was up to 1.5 eV too narrow. We have tested no fluoride, whose gap may be several eV too narrow."], "caution": "Some of these results are doubtful; see the notes after them.", "values": {"magnetic_order": "antiferromagnetic", "kind_of_order_is_decided_in_this_method": false, "net_moment_μB_per_formula_unit": 0.0, "site_moments_μB": {"Co": [2.65, -2.65]}, "list_of_orders": [{"order": "the ground state's order (spins opposed in 2/3 of the Co–Co pairs at 5.57 Å)", "energy_meV_per_magnetic_atom": -0.3}, {"order": "spins opposed in half of the Co–Co pairs at 5.57 Å", "energy_meV_per_magnetic_atom": -0.2}, {"order": "spins opposed in 1/3 of the Co–Co pairs at 5.57 Å", "energy_meV_per_magnetic_atom": -0.1}, {"order": "parallel spins", "energy_meV_per_magnetic_atom": 0}]}, "structure": {"cell": {"a": 5.594, "b": 5.583, "c": 9.615, "beta": 125.43}, "sites": [["Ag", "4e", 0.2439, 0.0238, 0.7504], ["Mg", "2a", 0, 0, 0], ["Co", "2d", 0.5, 0, 0.5], ["F", "4e", 0.1757, 0.2273, 0.4563], ["F", "4e", 0.2296, 0.7223, 0.4594], ["F", "4e", 0.3263, 0.0149, 0.246]], "relaxed_in": "r²SCAN+U (U = 2.3 eV on Co)", "starting_structure": "a calculated one from the Alexandria database"}, "ground_state": {"method": "r²SCAN+U", "program": "dft", "energy_above_hull_meV_per_atom": 2}, "notes_on_the_results": {"notes": ["By their coarse meshes of k-points, the list's energies can be several meV off.", "The lowest orders that were compared lie within 1 meV per magnetic atom of each other, so in this method the crystal would order only below about 10 K, if at all, unless other pairs of spins couple more strongly.", "The magnetic order is undecided, since the lowest states are too close to rank with confidence. One of them has a net moment of 3.0 μB per formula unit, and the values are for another. Spins are opposed in 2/3 of the Co–Co pairs at 5.57 Å and in none at 7.84 Å. The spins form alternating (001) layers, 3.9 Å apart.", "This is the lowest state found from nine collinear starts. The list's distances and energies, per Co, are from rougher runs with fewer k-points, on the structure relaxed from parallel spins. With the full k-points, and relaxed only where that promised a gain, this state lies 0.2 meV per Co below parallel spins. Relaxing this order promised next to no gain, so its structure is the one to which the parallel start relaxed. The gap depends on the order: in r²SCAN+U and on the same k-points, another state, with a net moment of 3.0 μB per formula unit, has a gap that is 0.07 eV narrower. The list leaves out the state without moments, which lies at +2862.", "The electrons with a U may settle in several states, and this is the lowest that a search found in this cell."]}}